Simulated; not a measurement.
{"formula": "Rb2NpW3O12", "space_group": "R-3m", "property": "Mössbauer parameters", "of": {"nucleus": "237Np"}, "method": {"name": "r²SCAN", "program": "dft", "known_error": "In our tests its isomer shifts missed 6 measured ones by 6 mm/s on average, of a range of 92."}, "notes": ["The parameters are for atoms at rest. They are calculated with harder PAW data than usual. Velocities are for the γ ray of 59.54 keV. They are calculated without the U, on the structure and in the magnetic order that r²SCAN+U gave. The coupling is eQVzz, for the ground level's tabulated quadrupole moment Q of +3886 mb (Stone, IAEA, INDC(NDS)-0833, 2021).", "The isomer shift is against NpAl₂, from the density at the nucleus by a straight line that is fitted to the measured shifts of 6 sites. So few sites, of which only one is in a metal, make the known error itself unsure. The one of Np(VI) was missed by 16 mm/s when it was left out of the fit. We haven't compared this nucleus's calculated couplings with measured ones.", "Spin–orbit coupling is left out, which can move the gradients at and beside Np and W. In our tests it moved some heavy elements' by next to nothing, and Bi's in Bi₂Se₃ by over half.", "The gradients are those of the magnetic state, whose order, uneven filling of the orbitals or slight distortion can give a site a gradient or an asymmetry that the structure's symmetry forbids.", "The remaining notes are on the crystal's structure and ground state.", "The ground state's moments on neptunium are the spins alone, without the orbital moments that spin–orbit coupling brings. The real moments on neptunium, and their order, may be quite different, or they may vanish.", "With spin–orbit coupling a gap in r²SCAN+U is usually too narrow, so it needn't be nearer the real one than the gap without.", "r²SCAN+U can choose the wrong magnetic order, or give one to a crystal that really has none."], "caution": "The crystal's structure or ground state is in some doubt; see the notes after the results.", "values": {"sites": {"Np": {"isomer_shift_mm_per_s": -13, "quadrupole_coupling_mm_per_s": null}}}, "structure": {"cell": {"a": 7.365, "c": 18.758}, "sites": [["Rb", "6c", 0, 0, 0.372], ["Np", "3a", 0, 0, 0], ["W", "9d", 0.5, 0, 0.5], ["O", "18h", 0.1222, 0.8778, 0.1782], ["O", "18h", 0.1437, 0.8563, 0.9327]], "relaxed_in": "r²SCAN+U (U = 1 eV on Np and 3 eV on W)", "starting_structure": "a calculated one from the Alexandria database"}, "ground_state": {"method": "r²SCAN+U", "program": "dft", "energy_above_hull_meV_per_atom": 51, "magnetic_order": "antiferromagnetic"}, "notes_on_the_results": {"notes": ["At Np the calculation gives a quadrupole coupling eQVzz of +24.58 mm/s, from Vzz = +12.6 at 47° to its shortest bond (to O) and η = 0.96, with Vzz in 10²¹ V/m².", "No quadrupole coupling is given as a value, since the f shell may be partly filled, and this calculation can't be relied on for which of its orbitals are filled.", "No hyperfine field is given, since at Np it usually comes mostly from the 5f electrons' orbital moment, which needs spin–orbit coupling.", "The remaining notes are on the crystal's structure and ground state.", "An order of the f orbitals shifts atoms by up to 0.02 Å, which is averaged out in the structure that is given.", "The electrons with a U may settle in several states, and this is the lowest that a search found in this cell.", "The ground state's band edges weren't searched for again with spin–orbit coupling, so its gap with that may be too wide."]}, "run_times": {"this_property": ["r²SCAN single point, 2 runs (36 atoms, spin-polarised): 35 s (18 k-points) and 6.5 min (72 k-points) on 16 vCPUs.", "r²SCAN single point with electric field gradients, with its SCF unconverged (36 atoms, 72 k-points, spin-polarised, 800 eV cutoff): 2.7 h on 16 vCPUs (Intel Xeon).", "r²SCAN single point with electric field gradients (36 atoms, 72 k-points, spin-polarised, 800 eV cutoff): 22 min on 16 vCPUs (AMD EPYC).", "Together these used 51 vCPU-hours."]}}